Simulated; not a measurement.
{"formula": "Pd6AgAu5", "space_group": "P2/m", "property": "optical response and colour of a metal", "method": {"name": "r²SCAN", "program": "dft", "known_error": "In our tests on 21 metals, its reflectance near 633 nm missed the measured one by 4 percentage points in the median, but by 19 to 28 in copper, TiN and AuAl₂, and in an earlier test by 38 in VN."}, "notes": ["The spectrum is that of independent particles, without local fields or spin–orbit coupling. The free electrons' damping isn't calculated, but taken as 0.1 eV. The transitions between bands are smeared by 0.1 eV, and their lifetimes, which would smooth peaks and dips, are left out.", "A reflectance is a flat surface's at normal incidence, and the colour is that of its mirror reflection in daylight. They and ε are means over polarisations. The film is free-standing and has that mean ε, and the sunlight is AM1.5G. The sphere is far smaller than the wavelength, and a value for a range is a mean over photon energy.", "r²SCAN puts the filled d bands of Au too high, so any transitions from them begin too low, in a true metal by some tenths of an eV.", "The lowest plasmon is taken as the first energy at which ε₁ rises through zero with an ε₂ under 2, or under 5 if that zero is sharp. The strongest peak of energy loss can lie far higher. Over 8 eV ε₁ often grazes zero, so the plasmon can be many eV wide, and another zero could have counted. Its energy hasn't been tested against measurement."], "structure": {"cell": {"a": 4.905, "b": 5.681, "c": 6.943, "beta": 90.28}, "sites": [["Pd", "2i", 0, 0.2501, 0], ["Pd", "4o", 0.3328, 0.2499, 0.6662], ["Ag", "1d", 0.5, 0, 0], ["Au", "1e", 0.5, 0.5, 0], ["Au", "2m", 0.1667, 0, 0.3319], ["Au", "2n", 0.1671, 0.5, 0.3319]], "relaxed_in": "r²SCAN", "starting_structure": "a calculated one from the Alexandria database"}, "values": {"unscreened_plasma_energy_of_free_electrons_eV": 6.03, "least_unscreened_plasma_energy_over_polarisations_eV": 5.72, "polarisation_of_plasmon_and_onset": "none, as they are those of the mean ε", "lowest_plasmon_eV": 23.76, "interband_onset_eV": null, "reflectance_percent": {"450 nm": 50, "550 nm": 56, "633 nm": 60, "650 nm": 61}, "permittivity_at_633_nm": {"ε1": -7.0, "ε2": 16}, "interband_ε2": {"0.5 eV": 30, "0.75 eV": 29, "1 eV": 25, "1.25 eV": 22, "1.5 eV": 19, "2 eV": 15, "3 eV": 12, "5 eV": 4.9}, "plasmonic_quality_−ε1/ε2_at_633_nm": 0.45, "colour_CIELAB": {"L*": 80, "a*": 1, "b*": 6, "C*": 6}, "sunlight_absorbed_by_an_opaque_piece_percent": 35, "daylight_through_a_10_nm_film_percent": 30, "width_of_hyperbolic_range_eV": 0.0, "absorption_of_a_small_sphere_in_water_um2_per_um3": {"400 to 700 nm": 20, "700 to 1350 nm": 5.3}, "mean_interband_ε2_from_800_to_2500_nm": 25}, "ground_state": {"method": "r²SCAN", "program": "dft", "energy_above_hull_meV_per_atom": 12, "magnetic_order": "none"}, "notes_on_the_results": {"notes": ["The free electrons' plasma energy is 6.03 eV (6.3 at 26° from c, 6.0 along b and 5.7 at 26° from a). The mean ε₁ first rises through zero at 6.84 eV, but with an ε₂ of 3.4 that is too damped to count as a plasmon. With such a loss a zero counts only if its width is under a fifth of its energy, and this one's width is more than that energy. The lowest zero that is sharp, or has little loss, is the plasmon at 23.76 eV.", "The mean ε₂ of the transitions between bands is already over 1 at 0.3 eV, the lowest energy that is looked at, so no onset is given. A clear window, in which it stays under 1 just above the plasmon, is looked for only where the plasmon lies under 5 eV.", "The absorption of a small sphere of it in water has no strong, clear peak between 0.5 and 5 eV, but rises to 88 μm² per μm³ by 5 eV. The sphere's plasmon needs ε₁ near −3.5 and a small ε₂.", "From 6.06 eV to 7.03 eV, ε₁ is negative for one polarisation and positive for another. But to count as hyperbolic it has to be larger in size than ε₂ in both, and no such range is 0.05 eV wide. Within that stretch it comes nearest at 6.74 eV, where ε is −0.16 + 3.5i along b and 0.16 + 3.5i at 36° from a."]}, "run_times": {"this_property": ["r²SCAN single point with independent-particle optics (12 atoms, 324 k-points, 203 bands, k·p interpolation between the k-points): 1.9 min on 16 vCPUs (AMD EPYC)."]}}